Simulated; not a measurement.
{"formula": "B2SeS2", "space_group": "I4_1md", "property": "large polarons", "method": {"name": "r²SCAN, by Fröhlich's model and Feynman's solution of it, from the band masses, the Born charges and the vibrations at Γ", "program": "dft", "known_error": "In our tests on six simple semiconductors and halides, the electrons' coupling lay within 20% of the value that follows from measurements in five (listed by Devreese, arXiv:cond-mat/0004497) and was half of it in CuCl (whose measured phonon we took from memory), and holes, edges of d or f bands and compounds of Pb, Bi or Po weren't tested."}, "notes": ["Spin–orbit coupling is left out. Where an edge is made of the levels of Se, other than s levels, it can change that carrier's mass severalfold, and the other values change with the mass.", "Masses are in electron masses, at the polar phonons' energy from each band edge, and α is the Fröhlich coupling. The model leaves out short-range forces, which can trap a carrier whatever its α.", "Here k is in the reciprocal vectors of the cell that is given.", "The remaining notes are on the crystal's structure and ground state.", "The gap in r²SCAN is typically 20 to 30% too narrow, by our tests."], "values": {"electron_frohlich_coupling": 0.211, "electron_polaron_binding_meV": 16, "electron_polaron_mass_m_e": 0.57, "hole_frohlich_coupling": 0.263, "hole_polaron_binding_meV": 20, "hole_polaron_mass_m_e": 0.93, "mean_longitudinal_polar_phonon_meV": 74}, "structure": {"cell": {"a": 6.008, "c": 8.811}, "sites": [["B", "8b", 0, 0.2235, 0], ["Se", "4a", 0, 0, 0.6168], ["S", "8b", 0, 0.2641, 0.2163]], "relaxed_in": "r²SCAN", "starting_structure": "a calculated one from the Alexandria database"}, "ground_state": {"method": "r²SCAN", "program": "dft", "energy_above_hull_meV_per_atom": 59, "magnetic_order": "none"}, "notes_on_the_results": {"notes": ["ε∞ is 6.17 and ε₀ is 7.12, and 1/ε∞ − 1/ε₀, as a mean over directions, is 0.0215. The longitudinal polar modes that screen most lie between 73 and 90 meV.", "Electrons, at Γ: the conductivity mass is 0.55, and α uses ⟨√m⟩² = 0.50. Summed over the polar modes, α is 0.21, and with a mean phonon of 74 meV the length √(ħ/2mω) is 10.1 Å. The polaron is bound by 15.6 meV, and its mass is 0.57. Another valley at the zone-boundary point k = (0.5, 0, 0.5), 0.08 eV further from the gap, is left out.", "Holes, at Γ: the conductivity mass is 0.88, and α uses ⟨√m⟩² = 0.81, over 2 bands. Summed over the polar modes, α is 0.26, and with a mean phonon of 74 meV the length √(ħ/2mω) is 8.0 Å. The polaron is bound by 19.6 meV, and its mass is 0.93. By direction and band, the masses run from about 0.25 to 2.2 or more, so one mass stands for them only roughly.", "Each band within 0.12 eV of an edge is calculated out to 0.4 Å⁻¹ from it, and interpolated smoothly between the calculated directions. The conductivity mass is from the carriers' mean squared speed in those bands, by Boltzmann's weights. Their kT is set to two fifths of the phonons' energy, so that a parabolic band's current would be carried at that energy.", "For the coupling and the range of masses, a band is taken as a parabola in each direction, which understates α and the polaron's mass where it flattens further out. Where it doesn't reach the phonons' energy, the parabola is fitted where it comes nearest to that, and is rough. In the coupling, a split-off band counts by its Boltzmann factor at 300 K, or is left out if it's over 0.04 eV away and flat in some direction. A polaron's mass is the conductivity mass times the factor that Feynman's whole solution gives for the ellipsoid that best fits its band."]}, "run_times": {"this_property": ["r²SCAN DFPT Γ-point phonons, permittivity and Born charges with their ground state (10 atoms, 5×5×5 k-mesh, further k-points of its own for the field's response): 23 s on 16 vCPUs (AMD EPYC).", "r²SCAN single point with band energies, 4 runs (10 atoms, 75 k-points): from 8 s to 11 s (both of those: bands at 16 k-points) on 4 vCPUs (AMD EPYC), summing to 39 s.", "Together these used 8.7 vCPU-minutes."]}}